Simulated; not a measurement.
{"step": "CH3CC* → CH2CC* + H*", "face": "NiSi₂(111)", "about": "Part of a network of reactions for the thermal atomic layer deposition of NiSi2 on itself. The slab was cut from the crystal at rev-vdW-DF2's lattice (a = 5.437 Å), and is 10.9 Å thick, with its lowest 50% of atoms held and Si outermost. In rev-vdW-DF2 it had the lowest surface energy of 18 endings of 9 low-index faces that aren't polar, each in its smallest cell, at chemical potentials midway between those of the film's equilibria with its two neighbouring solids. In rev-vdW-DF2's tests of this slab with Cl, CO and an adatom, a finer k-mesh than the energies' moved an energy of adsorption by up to 0.02 eV (2.5%), a wider cell (where the site was the same) by 0.009 eV (1.1%), and more held layers by 0.01 eV (1.2%), where the percentages are of those energies' mean size.", "method": "Plane-wave PAW DFT in our DFT code. rev-vdW-DF2 made the structures and vibrations, from starts that learned potentials proposed, and r²SCAN+rVV10, optB88-vdW and RPBE are single points on those structures. optB88-vdW is close kin to rev-vdW-DF2, so their agreement shows little, and RPBE has no dispersion, so it binds large fragments too weakly. A star marks what is adsorbed. Each fragment is alone in its cell on a clean face, where a film that grows is crowded and rough. Energies are electronic, with no zero-point energy unless they say so. The slab is Ni36Si72, with its lowest 54 atoms held, in a cell of 1.15 nm² by 30 Å, with a dipole correction. Its k-mesh is 2×2 shifted for structures and 3×3 shifted for energies, which are extrapolated from a Gaussian smearing of 0.2 eV. Each energy had a search for lower electronic states. rev-vdW-DF2's also tested for a magnet, and the other methods have spin only where it found one. Wavenumbers are with the slab held still, so by the reduced mass the stretch of a bond to one of its atoms is too low, by up to about half where that atom is much the lighter. Reactants and products are each at their lowest found, and apart, from runs that aren't among those timed here. Atoms count as bonded within 1.22 times the sum of their covalent radii plus 0.1 Å, and hollows of different stacking aren't told apart.", "search": "The learned potential PET-MAD began 18 scans and 40 guesses with the bonds half made, and refined the lowest, which it also tried at 24 other places. Another learned potential climbed from 32 copies of the lowest tops. DFT tried 3 of the lowest paths, and a lower one may exist. Moves between sites and conformers are taken to be faster than the step. One calculator jumped between all these structures, which is the likely cause of any warning on its trajectory's energy.", "known_errors": ["Against 15 barriers of small molecules on Ru, Rh, Ir and NiAl, derived from measurements (three are those of functionals that match molecular beams, one of them RPBE), the mean absolute error was 0.41 eV (46% of the mean size) in rev-vdW-DF2, 0.50 (55%) in r²SCAN+rVV10, 0.35 (39%) in optB88-vdW and 0.16 (18%) in RPBE. On average rev-vdW-DF2 put the 7 from the gas 0.56 eV (77%) too low, the 5 splittings on the surface 0.29 eV (31%) too low and the 3 recombinations 0.28 eV (22%) too high. In rev-vdW-DF2, 29 differences between them of over 0.2 eV (0.87 on average) were 58% off, and 86% had the right sign. So rev-vdW-DF2 missed our pass mark (0.2 eV and 25%, with differences under 50% off and 85% right in sign). RPBE met it. Trends between faces are barely tested. No measured case had a halogen, a precursor or a large ligand, or was on Mo or a silicide.", "A random 162 steps were searched again on PET-MAD alone, about three times as hard and from another seed. In rev-vdW-DF2 its top was over 0.1 eV lower (about 14% of a typical barrier) in 24, and that much higher in 11. Only 10 of the lower ones were converged saddles that lead to the products, and those were at most 0.5 eV lower.", "As a test of the program alone, VASP made r²SCAN+rVV10 single points on the same structures for 1099 steps of smaller fragments without spin. Its barriers differed from our DFT code's by a mean 0.004 eV (0.6% of their mean size), and by at most 0.03."], "outcome": "The top is a saddle that was converged on DFT's forces, with a negative curvature along its mode. DFT relaxations from its two sides gave the structures before and after it. Those could stop at 0.05 eV/Å, so either may be a shelf and no true minimum.", "top_above_the_reactants_eV": {"rev-vdW-DF2": 1.23, "r²SCAN+rVV10": 1.37, "optB88-vdW": 1.23, "RPBE": 1.39, "range": "0.16 eV, 12% of their mean size (0.14 eV without RPBE)"}, "reaction_energy_eV": {"rev-vdW-DF2": 0.29, "r²SCAN+rVV10": 0.09, "optB88-vdW": 0.2, "RPBE": 0.33, "range": "0.24 eV, 105% of their mean size (0.20 eV without RPBE)", "signs": "agree"}, "rates": {"about": "By transition-state theory, at kT/h over the highest in free energy of the top and the two sides, with no tunnelling, diffusion or count of equivalent paths. Where two fragments meet, a constant is per site, and is to be multiplied by both coverages. The adsorbate's atoms vibrate harmonically on a rigid slab, with imaginary modes and those under 50 cm⁻¹ raised to that, which understates the entropy of what is loosely bound.", "°C": [200, 300, 400], "forward": {"rev-vdW-DF2_zero_point_change_to_the_top_eV": -0.17, "rev-vdW-DF2_prefactor_over_the_top_at_300_°C_per_s": "1.0e+12", "log10_rate_constant_per_s": {"rev-vdW-DF2": [0.7, 2.7, 4.1], "r²SCAN+rVV10": [-0.8, 1.5, 3.1], "optB88-vdW": [0.7, 2.7, 4.1], "RPBE": [-1.0, 1.3, 2.9], "range": [1.7, 1.4, 1.2], "range_without_RPBE": [1.5, 1.2, 1.0]}}, "backward": {"rev-vdW-DF2_zero_point_change_to_the_top_eV": -0.07, "rev-vdW-DF2_prefactor_over_the_top_at_300_°C_per_s": "1.6e+12", "log10_rate_constant_per_s": {"rev-vdW-DF2": [2.9, 4.5, 5.7], "r²SCAN+rVV10": [-0.7, 1.5, 3.1], "optB88-vdW": [2.0, 3.8, 5.0], "RPBE": [1.7, 3.5, 4.8], "range": [3.6, 3.0, 2.6], "range_without_RPBE": [3.6, 3.0, 2.6]}}}, "in_rev-vdW-DF2": {"apart": {"CH3CC*": "C to 1 Ni and 2 Si; C to 1 Si", "CH2CC*": "C to 1 Si (×2)", "H*": "H to 1 Si"}, "along_the_path": {"before": {"eV_against_the_top_on_the_structures_mesh": -0.94, "parting_C3–H4_Å": 1.11, "bonded": "C to 1 Ni and 2 Si; C to 1 Si"}, "top": {"eV_against_the_top_on_the_structures_mesh": 0.0, "parting_C3–H4_Å": 1.56, "bonded": "C to 1 Ni and 2 Si; C to 1 Si; H to 1 Si"}, "after": {"eV_against_the_top_on_the_structures_mesh": -0.86, "parting_C3–H4_Å": 4.09, "bonded": "C to 1 Ni and 2 Si; C to 1 Si; H to 1 Si"}}, "at_the_top": {"bonds_to_the_slab_Å": {"C1–Si(s)": [1.94, 2.01], "C1–Ni(s)": [2.03], "C2–Si(s)": [1.92], "H4–Si(s)": [1.72]}, "own_bonds_Å": {"C1–C2": 1.46, "C2–C3": 1.4, "C3–H5": 1.1, "C3–H6": 1.09}, "bader_charge_e": -2.07, "bader_charges_e": {"C1": -1.27, "C2": -0.62, "C3": -0.06, "H4": -0.2, "H5": 0.04, "H6": 0.04}, "work_function_eV": {"clean": 4.74, "with_it": 4.6}, "d_band_centre_of_the_bonded_atoms_when_clean_eV": -2.67, "largest_move_of_a_slab_atom_Å": 0.43, "wavenumbers_cm-1": "1212i 198 247 302 407 457 530 579 599 854 924 973 1081 1187 1335 1443 2983 3074", "structure_Å": "C1 0.00 0.00 0.90; C2 -1.03 -0.89 1.42; C3 -0.85 -1.95 2.31; H4 -0.48 -3.24 1.52; H5 0.03 -1.94 2.97; H6 -1.73 -2.46 2.70; Ni(s) -0.38 -0.05 -1.10; Si(s) 1.50 -0.93 0.11; Si(s) -0.26 1.88 0.23; Si(s) -2.28 -1.09 -0.03; Si(s) -0.38 -4.29 0.15"}}, "run_times": ["a search for a fragment's poses with the learned potential PET-MAD (114 atoms): 632 s on 16 vCPUs (AMD EPYC).", "a search for a step's saddles with the learned potential PET-MAD (114 atoms): 2,402 s on 16 vCPUs (AMD EPYC).", "rev-vdW-DF2 search for a saddle and its ends in our DFT code, with the learned potential PET-MAD choosing the steps, 2 runs (114 atoms): 511 to 768 s each on 16 vCPUs (AMD EPYC).", "rev-vdW-DF2 relaxation of a slab in our DFT code (108 atoms): 33 s on 16 vCPUs (AMD EPYC).", "rev-vdW-DF2 single point on a slab in our DFT code, with a search for lower electronic states, 3 runs (108 to 114 atoms): 26 to 701 s each on 16 vCPUs (AMD EPYC, Intel Xeon).", "r²SCAN+rVV10 single point on a slab in our DFT code, with a search for lower electronic states, 2 runs (108 to 114 atoms): 154 to 530 s each on 16 vCPUs (AMD EPYC, Intel Xeon).", "optB88-vdW single point on a slab in our DFT code, with a search for lower electronic states, 2 runs (108 to 114 atoms): 47 to 162 s each on 16 vCPUs (AMD EPYC, Intel Xeon).", "RPBE single point on a slab in our DFT code, with a search for lower electronic states, 2 runs (108 to 114 atoms): 34 to 47 s each on 16 vCPUs (AMD EPYC).", "searches for saddles and their ends with a learned potential, and not DFT (114 atoms): 24 s on one shared H100.", "rev-vdW-DF2 force constants of an adsorbate by finite differences in our DFT code (114 atoms): 1,926 s on 16 vCPUs (Intel Xeon)."]}